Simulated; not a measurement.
{"formula": "Mn3Cr(PO4)6", "space_group": "R3", "property": "refractive index and optical absorption", "method": {"name": "r²SCAN+U by independent particles, moved to HSE06's gap, without excitons, local fields, phonons or spin–orbit coupling", "program": "dft", "known_error": "We have no test on magnets, and in our tests on 54 other crystals with direct gaps over 1.2 eV, it missed the refractive index measured below the gap by 3% on average."}, "notes": ["HSE06 can hold up moments and open a false gap in a compound that is really a metal, as many with one d electron or a mixed valence are.", "The onsets share the error of HSE06's gap. In our tests on 44 magnetic insulators of 3d metals, HSE06 missed the measured gap, mostly an edge of absorption, by 0.7 eV on average, and was usually too wide.", "Coordinates of k are in the reciprocal axes of the conventional cell.", "The remaining notes are on the crystal's structure and ground state.", "In our tests on oxides, the gap in r²SCAN with a U missed measured ones by 0.5 eV on average, and was about as often too wide as too narrow.", "r²SCAN+U can choose the wrong magnetic order, or give one to a crystal that really has none."], "caution": "Some of these results are doubtful; see the notes after them.", "structure": {"cell": {"a": 8.093, "c": 21.355}, "sites": [["Mn", "3a", 0, 0, 0], ["Mn", "3a", 0, 0, 0.2152], ["Mn", "3a", 0, 0, 0.5082], ["Cr", "3a", 0, 0, 0.7213], ["P", "9b", 0.0004, 0.7216, 0.1116], ["P", "9b", 0.002, 0.2859, 0.6091], ["O", "9b", -0.0001, 0.8089, 0.0488], ["O", "9b", 0.0313, 0.1983, 0.9484], ["O", "9b", 0.0857, 0.2179, 0.5573], ["O", "9b", 0.0927, 0.2234, 0.265], ["O", "9b", 0.1474, 0.4818, 0.3381], ["O", "9b", 0.1621, 0.6839, 0.4371], ["O", "9b", 0.1983, 0.7519, 0.1234], ["O", "9b", 0.202, 0.7528, 0.8309]], "relaxed_in": "r²SCAN+U (U = 1.7 eV on Mn and 1 eV on Cr)", "starting_structure": "a calculated one from the Alexandria database"}, "values": {"refractive_index_at_long_wavelengths": 2.71, "electronic_permittivity": 7.32, "refractive_index_at_589_nm": 1.41, "refractive_index_at_589_nm_by_polarisation": {"across c": 1.4, "along c": 1.49}, "birefringence_at_long_wavelengths": 0.106, "birefringence_at_589_nm": 0.087, "abbe_number": null, "onset_of_direct_absorption_at_1_per_μm_eV": 1.05, "onset_above_band_gap_eV": 0.01, "onset_of_direct_absorption_at_10_per_μm_eV": 1.14, "direct_absorption_at_589_nm_per_μm": 13, "efficiency_of_an_ideal_solar_cell_0.5_μm_thick_by_direct_absorption_percent": 31.6}, "ground_state": {"method": "r²SCAN+U", "program": "dft", "energy_above_hull_meV_per_atom": 69, "magnetic_order": "ferromagnetic", "kind_of_order_is_decided_in_this_method": false}, "notes_on_the_results": {"notes": ["Every transition is moved up by 0.62 eV, which makes the least direct gap 1.05 eV, as in HSE06. That is also its band gap.", "The transition across r²SCAN+U's least direct gap, at a point near k = (0, 0.39, 0.67), is weak: its Kane energy 2|p|²/m is 0.02 eV, as a mean over polarisations (0.02 across c and 0.04 along c). No transition at that point up to 3.0 eV higher has a mean Kane energy of 1 eV. But absorption is strong just above that gap, so the transition across the least direct gap doesn't describe the edge.", "Up to 8 eV, the mean ε₂, smoothed by 0.1 eV, has peaks of 8.6 at 1.4 eV, 4.8 at 3.1 eV, 4.0 at 4.5 eV and 1.5 at 7.2 eV.", "Light of 589 nm lies above the direct gap, so the index there is the real part of a complex one, which we haven't tested and which can change fast with the wavelength. The mean index rises by 0.1835 from 656 to 486 nm, for an Abbe number of 2.3, which doesn't count, since the crystal absorbs at or near those wavelengths.", "Sunlight (AM1.5G) offers 45.7 mA/cm² above the band gap of 1.05 eV, of which a film 500 nm thick on a mirror, with no reflection at its front, absorbs 45.4. With only the radiative loss of a perfect absorber with that gap, a film's efficiency would be 31.6%. That is as uncertain as the absorption near the edge.", "The shift exceeds the gap that it corrects, so the strength of the absorption near the edge is uncertain. Where that absorption is strong, the index is uncertain too, even at long wavelengths. In a magnet one shift for all transitions is crude, and those within an ion's own shell, which colour many such crystals, are missing.", "The remaining notes are on the crystal's structure and ground state.", "The magnetic order is undecided, since the lowest states are too close to rank with confidence."]}, "run_times": {"this_property": ["HSE06 single point with band energies (34 atoms, 25 k-points, bands at 6 k-points, spin-polarised): 3.9 min on 16 vCPUs (Intel Xeon).", "r²SCAN+U single point with independent-particle optics (34 atoms, 128 k-points, 233 bands, k·p interpolation between the k-points, spin-polarised): 2.2 min on 16 vCPUs (AMD EPYC).", "r²SCAN+U single point with independent-particle optics (34 atoms, 128 k-points, 1 k-point for the optics, 59 empty bands, spin-polarised): 2.1 min on 16 vCPUs (AMD EPYC).", "Together these used 2.2 vCPU-hours."]}}